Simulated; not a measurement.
{"formula": "KCa2Fe4As4F2", "space_group": "I4/mmm", "property": "vacancy", "of": {"defect": "Ca vacancy", "charge": 0}, "method": {"name": "r²SCAN supercell, relaxed in a fixed cell", "program": "dft", "known_error": "In 25 pure metals the vacancy's energy was 0.3 eV from the measured one on average and up to 1.1 eV off; no alloy or metallic compound was checked, and of magnetic compounds only two oxides, whose O vacancies were 0.3 and 0.9 eV too high."}, "notes": ["The remaining notes are on the crystal's structure and ground state.", "In square sheets of Fe in tetrahedra, r²SCAN gives moments that are too large, and often a gap. Real crystals with such sheets are mostly metals, with smaller moments or, as in FeSe and LiFeAs, no magnetic order.", "r²SCAN can give a metal moments that are too large, or that the real one lacks, and can choose the wrong order."], "caution": "The crystal's structure or ground state is in some doubt; see the notes after the results.", "structure": {"cell": {"a": 3.905, "c": 31.34}, "sites": [["K", "2a", 0, 0, 0], ["Ca", "4e", 0, 0, 0.2912], ["Fe", "8g", 0, 0.5, 0.1119], ["As", "4e", 0, 0, 0.1591], ["As", "4e", 0, 0, 0.4336], ["F", "4d", 0, 0.5, 0.25]], "relaxed_in": "r²SCAN", "starting_structure": "a calculated one from the Open Quantum Materials Database"}, "values": {"formation_energy_with_its_atom_put_in_its_element_eV": null, "element_as": null, "change_of_net_moment_muB": null}, "ground_state": {"method": "r²SCAN", "program": "dft", "energy_above_hull_meV_per_atom": 18, "magnetic_order": "antiferromagnetic"}, "notes_on_the_results": {"notes": ["Its energy isn't settled. The crystal itself has a lower form, into which the defect lets it relax. With the atom put back, the supercell of 104 atoms relaxes to 3 meV per atom under the crystal, or 0.26 eV in all. There Fe has moved furthest, by 0.10 Å, and to within 0.1 Å the space group is Fmm2. In a metal, so small a gain may come from the sampling of k-points. In a supercell of 104 atoms that repeats every 11.2 Å, the calculation gave 4.09 eV for the vacancy, against fcc Ca (space group Fm-3m). The vacancy is set against the supercell relaxed without it, which lies 0.26 eV under the undistorted crystal. The cell's net moment changed by 5.81 μB. A lone vacancy's energy in this crystal may be very different, so nothing here counts as a value. A learned potential (PET-OMat) gave DFT its first guess.", "The remaining notes are on the crystal's structure and ground state.", "In its magnetic order, a distortion strains the crystal by up to 1.5%, which is averaged out in the structure that is given."]}, "run_times": {"this_property": ["The learned potential PET-OMat, relaxations of a supercell with a vacancy (103 atoms, 1 defect position): 55 s on 16 vCPUs (AMD EPYC).", "r²SCAN relaxation in a fixed cell, 3 runs (15 k-points, spin-polarised): from 8.7 min (104 atoms, 6 steps) to 59 min (103 atoms, 11 steps) on 16 vCPUs, summing to 97 min.", "r²SCAN single point, 3 runs (spin-polarised): from 22 s (26 atoms, 60 k-points) to 10 min (103 atoms, 15 k-points) on 16 vCPUs (AMD EPYC), summing to 14 min.", "r²SCAN single point, 2 runs (75 k-points, spin-polarised): 11 min (103 atoms) and 16 min (104 atoms) on 32 vCPUs.", "Together these used 44 vCPU-hours.", "Its runs, timed or not, include those on the perfect crystal, but not any shared ones behind its element's energy."]}}